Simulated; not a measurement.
{"formula": "RbNa2NpBr6", "space_group": "R3", "property": "magnetic ground state among collinear orders", "method": {"name": "r²SCAN+rVV10", "program": "dft", "known_error": "On compounds of Ce, Yb and the actinides in our tests, it told rightly whether a magnet has a net moment or is an antiferromagnet in 29 of 41, and gave moments to 30 of 43 that have no magnetic order."}, "notes": ["The moments are spins alone, and a site's is that within a sphere whose radius is about 0.4 of its atom's shortest bond.", "The values with spin–orbit coupling rest on a further run, with no atom moved and the spins started along c. All the others leave it out. A small change in an actinide's spin doesn't show that the coupling matters little.", "A partly filled 5f shell has several states in r²SCAN, and a calculation can end in one that is up to 0.1 eV per atom above the lowest, with another gap and another ranking of the magnetic orders.", "The moments on neptunium are the spins alone, without the orbital moment, which opposes the spin and is usually as large or larger. The real moments on neptunium, and their order, may be quite different, or they may vanish.", "r²SCAN puts the filled 5f levels of neptunium too high and the empty ones too low, so the real gap may be much wider than r²SCAN's, as it was by 1.5 to 2 eV in our tests of three dioxides."], "caution": "Some of these results are doubtful; see the notes after them.", "values": {"magnetic_order": "ferromagnetic", "kind_of_order_is_decided_in_this_method": false, "net_moment_μB_per_formula_unit": 4.0, "magnetisation_T": 0.14, "site_moments_μB": {"Np": 3.77}, "with_spin_orbit": {"sizes_of_spin_moments_μB": {"Np": 3.64}, "net_spin_moment_μB_per_formula_unit": 3.88}, "without_it_on_the_same_k_points": {"sizes_of_spin_moments_μB": {"Np": 3.77}, "net_spin_moment_μB_per_formula_unit": 4.0}, "list_of_orders": [{"order": "spins opposed in 2/3 of the Np–Np pairs at 7.54 Å and 1/3 at 8.13 Å", "energy_meV_per_magnetic_atom": -0.1}, {"order": "parallel spins", "energy_meV_per_magnetic_atom": 0}, {"order": "spins opposed in none of the Np–Np pairs at 7.54 Å and all at 8.13 Å", "energy_meV_per_magnetic_atom": 0.1}, {"order": "spins opposed in 2/3 of the Np–Np pairs at 7.54 Å and 2/3 at 8.13 Å", "energy_meV_per_magnetic_atom": 1.3}]}, "structure": {"cell": {"a": 7.538, "c": 20.601}, "sites": [["Rb", "3a", 0, 0, 0], ["Na", "3a", 0, 0, 0.2042], ["Na", "3a", 0, 0, 0.7196], ["Np", "3a", 0, 0, 0.5262], ["Br", "9b", 0.0032, 0.3283, 0.1222], ["Br", "9b", 0.0922, 0.7463, 0.2863]], "relaxed_in": "r²SCAN+rVV10", "starting_structure": "a calculated one from the Alexandria database"}, "ground_state": {"method": "r²SCAN+rVV10", "program": "dft", "energy_above_hull_meV_per_atom": 56}, "notes_on_the_results": {"notes": ["By their coarse meshes of k-points, the list's energies can be several meV off.", "The magnetic order is undecided, since the lowest states are too close to rank with confidence. One of them has opposed spins and no net moment, and the values are for another. The spins lie 7.5 Å or more apart and hardly couple, so they would be paramagnetic at all but the lowest temperatures.", "This is the lowest state found from four collinear starts. The list's distances and energies, per Np, are from rougher runs with fewer k-points, on the structure relaxed from parallel spins. With the full k-points, and relaxed only where that promised a gain, the best other state lies 0.1 meV per Np higher."]}}